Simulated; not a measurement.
{"formula": "Sc2Ni2BiSb", "space_group": "Pm", "property": "spin–orbit splittings at the band edges", "method": {"name": "r²SCAN with spin–orbit coupling", "program": "dft", "known_error": "In our tests on 11 semiconductors with no atom heavier than tellurium, r²SCAN's split-off energies were typically 5% under the measured ones (in Carrier and Wei, arXiv:cond-mat/0403409), while its gaps are usually too narrow, and its spin splittings have had only one test against measurement (Sakano et al., arXiv:1205.3005)."}, "notes": ["The bands, and so the gap, were made self-consistent with spin–orbit coupling, with no atom moved.", "Coordinates of k are in the reciprocal axes of the conventional cell.", "The remaining notes are on the crystal's structure and ground state.", "The ground state's band edges weren't searched for again with spin–orbit coupling, so its gap with that may be too wide. The ground state's two gaps alone don't show whether spin–orbit coupling has inverted the bands.", "Without spin–orbit coupling, the gap in r²SCAN of a compound of Pb, Bi or Po can be far wider than the real one, as it is in PbTe and Bi₂Te₃."], "caution": "Some of these results are doubtful; see the notes after them.", "values": {"r²SCAN_gap_without_the_coupling_eV": 0.3, "r²SCAN_gap_with_the_coupling_eV": 0.25, "valence_top_at": "Γ", "conduction_bottom_at": "near k = (0, 0.48, 0.5)", "valence_spin_splitting_meV": 0, "valence_spin_splitting_coefficient_α_eV_Å": "under 0.05", "conduction_spin_splitting_meV": 8, "conduction_spin_splitting_coefficient_α_eV_Å": 0.18}, "structure": {"cell": {"a": 8.69, "b": 4.342, "c": 13.032, "beta": 109.45}, "sites": [["Sc", "1a", 0, 0, 0], ["Sc", "1a", 0.2483, 0, 0.5042], ["Sc", "1a", 0.4932, 0, 0.9994], ["Sc", "1a", 0.7472, 0, 0.5016], ["Sc", "1b", 0.1249, 0.5, 0.7509], ["Sc", "1b", 0.3727, 0.5, 0.2526], ["Sc", "1b", 0.6172, 0.5, 0.7484], ["Sc", "1b", 0.8733, 0.5, 0.2535], ["Ni", "1a", 0.1901, 0, 0.8777], ["Ni", "1a", 0.4368, 0, 0.3821], ["Ni", "1a", 0.6771, 0, 0.8723], ["Ni", "1a", 0.9378, 0, 0.3815], ["Ni", "1b", 0.0638, 0.5, 0.1235], ["Ni", "1b", 0.3089, 0.5, 0.6267], ["Ni", "1b", 0.5533, 0.5, 0.1243], ["Ni", "1b", 0.8075, 0.5, 0.6213], ["Bi", "1a", 0.1228, 0, 0.2519], ["Bi", "1a", 0.622, 0, 0.2517], ["Bi", "1a", 0.872, 0, 0.7506], ["Bi", "1b", 0.7466, 0.5, 0.0006], ["Sb", "1a", 0.3713, 0, 0.751], ["Sb", "1b", 0.2475, 0.5, 0.0009], ["Sb", "1b", 0.4968, 0.5, 0.5017], ["Sb", "1b", 0.9977, 0.5, 0.502]], "relaxed_in": "r²SCAN", "starting_structure": "a calculated one from the Open Quantum Materials Database"}, "ground_state": {"method": "r²SCAN", "program": "dft", "energy_above_hull_meV_per_atom": 2, "magnetic_order": "none"}, "notes_on_the_results": {"notes": ["In so narrow a gap the coupling may have inverted the bands, which this calculation doesn't check.", "Without the coupling, the valence edge at Γ has three levels within 9.2 meV. With it, the second pair of levels there lies 6.5 meV lower than the first, and the third 221 meV lower. The closest fit to one threefold level has a split-off energy of 218 meV. That doesn't count as a value, since without the coupling another level lies 934 meV lower, and the coupling here may be strong enough to mingle the two.", "Without the coupling, the conduction edge isn't a threefold level that lies clear of the other bands, so it gets no split-off energy.", "Spins at the valence edge: the band's two branches lie within 1 meV of each other. Near Γ they have no splitting that is linear in k, or one with a coefficient under 0.05 eV Å. The fit gives about 0.019, which is too small to be resolved here.", "Spins at the conduction edge: the band's two branches lie 8.3 meV apart. The edge lies 0.030 Å⁻¹ from the zone-boundary point k = (0, 0.5, 0.5), where time reversal makes them meet, and 2.9 meV lower than the band there. Near that point they part by 2αk, with a linear coefficient α of 0.18 eV Å across [2 0 3] and next to nothing along it. The two branches carry next to no spin. What they have is about 3% of a full spin, and its share on one axis, 83%, doesn't count."]}, "run_times": {"this_property": ["r²SCAN+SOC single point with band energies (24 atoms, 36 k-points, with a search for the band edges over many further k-points): 4.2 min on 16 vCPUs (AMD EPYC)."]}}